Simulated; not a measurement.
{"formula": "Ta4VRu5", "space_group": "P4/mmm", "property": "optical response and colour of a metal", "method": {"name": "r²SCAN", "program": "dft", "known_error": "In our tests on 21 metals, its reflectance near 633 nm missed the measured one by 4 percentage points in the median, but by 19 to 28 in copper, TiN and AuAl₂, and in an earlier test by 38 in VN."}, "notes": ["The spectrum is that of independent particles, without local fields or spin–orbit coupling. The free electrons' damping isn't calculated, but taken as 0.1 eV. The transitions between bands are smeared by 0.1 eV, and their lifetimes, which would smooth peaks and dips, are left out.", "A reflectance is a flat surface's at normal incidence, and the colour is that of its mirror reflection in daylight. They and ε are means over polarisations. The film is free-standing and has that mean ε, and the sunlight is AM1.5G. The sphere is far smaller than the wavelength, and a value for a range is a mean over photon energy. The dip is the lowest clear local minimum from 390 to 750 nm, and its place is only rough.", "The lowest plasmon is taken as the first energy at which ε₁ rises through zero with an ε₂ under 2, or under 5 if that zero is sharp. The strongest peak of energy loss can lie far higher. Over 8 eV ε₁ often grazes zero, so the plasmon can be many eV wide, and another zero could have counted. Its energy hasn't been tested against measurement."], "structure": {"cell": {"a": 3.011, "c": 16.839}, "sites": [["Ta", "2g", 0, 0, 0.1934], ["Ta", "2g", 0, 0, 0.3981], ["V", "1a", 0, 0, 0], ["Ru", "1d", 0.5, 0.5, 0.5], ["Ru", "2h", 0.5, 0.5, 0.0855], ["Ru", "2h", 0.5, 0.5, 0.3007]], "relaxed_in": "r²SCAN", "starting_structure": "a calculated one from the Alexandria database"}, "values": {"unscreened_plasma_energy_of_free_electrons_eV": 4.83, "least_unscreened_plasma_energy_over_polarisations_eV": 3.71, "polarisation_of_plasmon_and_onset": "across c", "lowest_plasmon_eV": 10.48, "interband_onset_eV": null, "reflectance_percent": {"450 nm": 58, "550 nm": 55, "633 nm": 53, "650 nm": 53}, "permittivity_at_633_nm": {"ε1": 8.7, "ε2": 26}, "dip_in_reflectance": {"wavelength_nm": 640, "reflectance_percent": 53}, "interband_ε2": {"0.5 eV": 113, "0.75 eV": 33, "1 eV": 24, "1.25 eV": 22, "1.5 eV": 24, "2 eV": 26, "3 eV": 29, "5 eV": 15}, "colour_CIELAB": {"L*": 79, "a*": -1, "b*": -3, "C*": 3}, "sunlight_absorbed_by_an_opaque_piece_percent": 39, "daylight_through_a_10_nm_film_percent": 15, "width_of_hyperbolic_range_eV": 0.0, "absorption_of_a_small_sphere_in_water_um2_per_um3": {"400 to 700 nm": 8.0, "700 to 1350 nm": 5.2}, "mean_interband_ε2_from_800_to_2500_nm": 33}, "ground_state": {"method": "r²SCAN", "program": "dft", "energy_above_hull_meV_per_atom": 79, "magnetic_order": "none"}, "notes_on_the_results": {"notes": ["The free electrons' plasma energy is 4.83 eV (5.3 across c and 3.7 along c). The plasmon is given for light polarised across c, where the crystal conducts best. That polarisation's ε₁ first rises through zero at 1.20 eV, but with an ε₂ of 25 that is too damped to count as a plasmon. The lowest zero that is sharp, or has little loss, is the plasmon at 10.48 eV.", "Up to 8 eV, the mean ε₂ of the transitions between bands has a local peak of 30 at 2.8 eV. For light polarised across c, the ε₂ of the transitions between bands is already over 1 at 0.3 eV, the lowest energy that is looked at, so no onset is given. A clear window, in which it stays under 1 just above the plasmon, is looked for only where the plasmon lies under 5 eV.", "At 633 nm, by axis, ε is 8.4 + 32i across c and 9.4 + 16i along c. Depending on the polarisation, it reflects 58% across c and 45% along c, a contrast of 13 points.", "The absorption of a small sphere of it in water has no strong, clear peak between 0.5 and 5 eV, but rises to 34 μm² per μm³ by 5 eV. The sphere's plasmon needs ε₁ near −3.5 and a small ε₂.", "From 2.84 eV to 3.70 eV, ε₁ is negative for one polarisation and positive for another, and that is the widest of several such stretches. But to count as hyperbolic it has to be larger in size than ε₂ in both, and no such range is 0.05 eV wide. Within that stretch it comes nearest at 3.07 eV, where ε is −4.1 + 28i across c and 4.1 + 27i along c."]}, "run_times": {"this_property": ["r²SCAN single point with independent-particle optics (10 atoms, 392 k-points, 173 bands, k·p interpolation between the k-points): 2.0 min on 4 vCPUs (Intel Xeon)."]}}